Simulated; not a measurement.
{"formula": "ZrTiIr2", "space_group": "P4/mmm", "property": "magnetic ground state among collinear orders", "method": {"name": "r²SCAN", "program": "dft", "known_error": "On metals with no moment on V to Ni or in an f shell in our tests, it told rightly whether a magnet has a net moment or is an antiferromagnet in 4 of 7, gave moments to 7 of 18 that have no magnetic order, and made weak magnets' moments several times too large. Its competing phases and elements may have used any of our builds. Put on one zero, their energies agreed within 0.13 meV per atom in nine of ten, but about one magnetic run in fifty ended in another state."}, "notes": ["The moments are spins alone, and a site's is that within a sphere whose radius is about 0.4 of its atom's shortest bond.", "The values with spin–orbit coupling rest on a further run, with no atom moved and the spins started along c. All the others leave it out.", "The polarisation is averaged over about 0.1 eV."], "caution": "Some of these results are doubtful; see the notes after them.", "structure": {"cell": {"a": 3.006, "c": 7.167}, "sites": [["Zr", "1a", 0, 0, 0], ["Ti", "1b", 0, 0, 0.5], ["Ir", "2h", 0.5, 0.5, 0.2821]], "relaxed_in": "r²SCAN", "starting_structure": "a calculated one from the Alexandria database"}, "values": {"magnetic_order": "ferromagnetic", "kind_of_order_is_decided_in_this_method": false, "net_moment_μB_per_formula_unit": 0.14, "magnetisation_T": 0.025, "site_moments_μB": {"Zr": 0.09}, "spin_polarisation_at_fermi_level_percent": 9, "with_spin_orbit": {"net_spin_moment_μB_per_formula_unit": 0.16}, "without_it_on_the_same_k_points": {"net_spin_moment_μB_per_formula_unit": 0.16}, "list_of_orders": [{"order": "parallel spins", "energy_meV_per_magnetic_atom": 0}, {"order": "spins opposed in all of the Zr–Zr pairs at 7.16 Å", "energy_meV_per_magnetic_atom": 1.7}]}, "ground_state": {"method": "r²SCAN", "program": "dft", "energy_above_hull_meV_per_atom": 50}, "notes_on_the_results": {"notes": ["By their coarse meshes of k-points, the list's energies can be several meV off.", "The crystal lies 50 meV per atom above another structure of this formula, one built by analogy with a form of HfZrIr₂, in space group Cmcm.", "The magnetic order is undecided, since the lowest states are too close to rank with confidence. The values are for one of them. DFT often gives a metal weak moments that the real one lacks, so this one's may not be real.", "This is the lowest state found from seven collinear starts. The list's distances and energies, per Zr, are from rougher runs with fewer k-points, on the structure relaxed from parallel spins. With the full k-points, and relaxed only where that promised a gain, the best other state lies 0.8 meV per Zr higher."]}}